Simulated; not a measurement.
{"material": "amorphous Si₅₄C₄₆ at 2.253 g/cm³", "nominal_atomic_percent": {"C": 46.0, "Si": 54.0}, "how_its_cells_were_made": "Learned potentials (NEPs) cooled 6 melts of about 100 atoms (starting temperature 3300 to 3800 K) at 29 to 470 K/ps, at the stated density. Of several coolings of each, the amorphous one of lowest energy was annealed by the learned potential PET-MAD. The amorphous ones were 6 from the NEP fitted to PBEsol. VASP, in r²SCAN+rVV10 without spin, then relaxed each glass's atoms at 0 K. Springs hindered gas molecules from forming while it was hot. The density is an input. So fast a quench leaves far more dangling bonds than a real film has, and the composition may really crystallise or unmix.", "remarks": ["Some of these results are doubtful; see the notes after them."], "cell": "Number 1 of 4. One cell's values scatter about the glass's.", "atoms_in_the_cell": {"C": 46, "Si": 54}, "structure": {"method": "A learned potential's quench, last relaxed in r²SCAN+rVV10 by our DFT code.", "cubic_cell_side_angstrom": 11.51, "positions_angstrom": {"C": [[2.09, 3.94, 7.45], [2.29, 3.54, 1.97], [1.44, 8.56, 2.38], [9.2, 6.85, 10.45], [1.75, 0.69, 0.63], [7.73, 11.16, 4.87], [5.19, 10.88, 0.61], [0.3, 11.45, 9.82], [3.77, 8.12, 4.61], [4.17, 6.01, 6.51], [9.67, 1.54, 3.5], [9.56, 9.9, 10.98], [3.58, 0.92, 2.75], [2.67, 9.56, 2.07], [3.49, 3.26, 4.67], [0.31, 8.16, 10.77], [0.45, 5.98, 1.54], [6.45, 1.52, 2.73], [3.1, 6.92, 0.52], [2.84, 9.67, 10.48], [2.96, 8.75, 7.57], [8.27, 10.83, 1.92], [7.9, 9.62, 8.51], [10.31, 9.93, 4.12], [5.59, 9.17, 6.23], [4.39, 7.75, 0.75], [1.03, 11.45, 3.69], [3.5, 0.18, 5.88], [2.61, 6.47, 9.27], [5.22, 8.15, 9.1], [9.85, 7.88, 1.79], [0.22, 3.84, 4.73], [1.17, 6.65, 6.31], [2.71, 5.64, 3.63], [3.99, 3.84, 10.17], [5.07, 11.0, 8.67], [11.33, 5.49, 8.83], [5.64, 9.97, 3.09], [2.64, 1.06, 8.98], [10.95, 8.68, 8.25], [1.38, 9.67, 5.67], [0.15, 3.11, 11.08], [7.13, 8.79, 0.06], [4.57, 2.69, 7.65], [0.55, 1.2, 6.64], [9.44, 4.57, 2.72]], "Si": [[1.46, 5.63, 7.99], [11.22, 5.71, 5.33], [3.51, 9.54, 5.92], [10.63, 4.06, 9.89], [10.78, 0.15, 3.38], [8.9, 8.18, 0.13], [9.56, 9.56, 2.52], [0.95, 0.78, 8.32], [3.75, 1.44, 4.51], [2.17, 11.33, 2.29], [0.67, 9.55, 4.0], [3.88, 9.55, 9.0], [4.81, 2.5, 11.34], [1.18, 4.39, 0.6], [1.5, 0.03, 5.58], [10.75, 7.12, 9.5], [2.06, 6.7, 2.18], [6.34, 10.07, 4.82], [4.17, 8.82, 2.97], [5.42, 7.33, 5.41], [2.94, 5.35, 10.8], [9.08, 10.16, 5.42], [5.58, 3.6, 9.02], [1.83, 3.94, 3.77], [5.75, 0.15, 10.44], [2.84, 6.62, 5.23], [6.13, 3.08, 1.83], [9.82, 11.22, 0.82], [9.32, 9.26, 7.57], [3.9, 7.14, 8.09], [5.66, 7.92, 10.92], [8.8, 5.2, 10.91], [10.21, 3.23, 3.68], [0.07, 1.27, 11.38], [3.04, 2.93, 8.77], [3.99, 4.27, 3.0], [2.11, 7.85, 10.54], [3.77, 4.03, 6.46], [1.1, 8.47, 7.03], [10.36, 4.46, 7.48], [8.0, 0.68, 3.28], [3.8, 9.58, 0.53], [6.17, 9.52, 7.95], [7.84, 10.14, 10.27], [8.05, 4.51, 1.59], [2.97, 1.98, 1.29], [0.11, 7.82, 1.08], [2.08, 11.41, 10.45], [6.68, 9.97, 1.43], [5.2, 0.23, 2.32], [4.1, 0.82, 7.66], [10.46, 6.13, 2.71], [0.56, 3.08, 6.53], [11.07, 9.72, 9.93]]}}, "density": {"method": "It's an input.", "g_per_cm3": 2.25}, "pressure": {"method": "The static pressure at that density, in r²SCAN+rVV10 by our DFT code.", "known_error": "It was within 1.5 GPa of VASP's in 19 films. It depends on the quench, and isn't a prediction of a deposited film's stress.", "gpa": -7.3}, "thermal_conductivity": {"method": "Calculated by the harmonic theory of Allen and Feldman, in r²SCAN+rVV10 without spin, by our plane-wave PAW DFT code. That relaxed the cell's atoms again at its volume, to 0.003 eV/Å, and found its force constants by perturbation theory, at 500 eV and the k-point (¼, ¼, ¼). They were interpolated to 4×4×4 wavevectors. The long-ranged forces of the Born charges are left out in this cell, where the filled and empty levels at that k-point, which may be a defect's, lie within 0.5 eV, and the levels there are smeared by 0.05 eV. A mode's diffusivity sums its couplings to the others by the heat flux, and we gave that sum's delta function a Gaussian's standard deviation of 1.5 meV, which is four spacings of the lower half of the modes. The modes have Bose–Einstein statistics, and the structure is frozen at every temperature. Anharmonicity, the long free paths of sound waves, any electrons' heat and a film's interfaces are left out.", "known_error": "It failed its check, and can read far too low. For 17 films of silicon nitride, silicon and carbon at room temperature, it gave a median 0.7 of the measured value, and 0.4 to 1.0 for eight in ten. It told them apart no better than one constant does. Hydrogenated silicon came out at a third of the measured value, and a bulk diamond-like carbon at under a tenth. Three carbon films read 0.8 to 1.5 at room temperature, and 0.4 to 0.9 at 100 K.", "cautions": ["Some of these results are doubtful; see the notes after them."], "at_300_k_w_per_m_k": 0.902, "along_x_y_and_z_at_300_k_w_per_m_k": [0.747, 0.897, 1.06], "by_temperature_w_per_m_k": {"100 K": 0.392, "150 K": 0.599, "200 K": 0.741, "250 K": 0.837, "300 K": 0.902, "400 K": 0.981, "500 K": 1.02, "600 K": 1.05}, "notes_on_the_results": {"cautions": ["In this cell, halving or doubling the Gaussian changes the value at 100 K by 16%."]}}, "notes_on_the_results": {"remarks": ["At this density 2 of the 6 melts ended with a large hole, or with no network that runs through the cell in all three directions, and are left out.", "The cells that count have small voids, as 5% of their volume lies over 2.5 Å from any atom."]}, "run_times": ["r²SCAN+rVV10 relaxation, perturbation theory and Allen–Feldman sums in our DFT code (100 atoms): 524 s on 16 vCPUs (AMD EPYC)."]}